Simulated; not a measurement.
{"formula": "NaAg2LuF8", "space_group": "I422", "property": "relaxed structure and formation energy", "method": {"name": "r²SCAN", "program": "dft", "known_error": "On oxides and halides in our tests, it missed measured formation enthalpies by 0.07 eV per atom and volumes by 1% on average. Its competing phases and elements may have used any of our builds. Put on one zero, their energies agreed within 0.13 meV per atom in nine of ten, but about one magnetic run in fifty ended in another state."}, "notes": ["A learned potential took the relaxation's first steps, and DFT finished it. No distortion of lower symmetry was looked for, except any that an order of spins or orbitals brings, so the crystal may be unstable against one.", "The hull is built from a list of measured and predicted phases of these elements, in the same method. Most of those were relaxed by a learned potential and then loosely by DFT, which in a few left the potential's cell as it was.", "In our tests the cohesive energies of 22 transition metals missed by 0.4 eV per atom on average, and a compound carries its elements' errors in proportion.", "The formation energy is relative to bcc Na, fcc Ag, hcp Lu (ferromagnetic in r²SCAN, unlike the real metal; the moments lower that metal by about 25 meV per Lu atom) and F₂ molecules.", "Our list of phases has no other structure of this formula, so none was compared.", "Its gap is called direct or indirect in the zone of the magnetic cell, which is twice as large as the crystal's primitive cell and folds its bands.", "r²SCAN can choose the wrong magnetic order, or give one to a crystal that really has none."], "caution": "Some of these results are doubtful; see the notes after them.", "values": {"formation_energy_eV_per_atom": -2.64, "energy_above_hull_meV_per_atom": 1, "cohesive_energy_eV_per_atom": 4.15, "band_gap_eV": 1.4, "gap_is_direct": true, "least_direct_gap_eV": 1.4, "density_g_per_cm3": 5.91, "volume_Å3_per_atom": 13.25, "magnetic_order": "antiferromagnetic", "kind_of_order_is_decided_in_this_method": true, "net_moment_μB_per_formula_unit": 0.0, "dimensions_of_bonding": 3, "is_polar": false, "nearest_neighbours_Å": {"Ag–F": 2.1, "Lu–F": 2.24, "Na–F": 2.4}, "neighbours": {"Na": "8 F at 2.40 Å", "Ag": "8 F (4 at 2.10 and 4 at 2.75 Å)", "Lu": "8 F at 2.24 Å", "F": "2 Ag at 2.10 and 2.75 Å, 1 Lu at 2.24 Å and 1 Na at 2.40 Å"}, "shortest_distances_of_other_pairs_Å": {"Na–Ag": 3.82, "Ag–Lu": 3.82, "Na–Lu": 3.84, "Ag–Ag": 3.84}, "lowest_mixture_of_other_formulas": [{"formula": "AgF2", "space_group": "Pbca", "share_of_atoms": 0.5, "formation_energy_eV_per_atom": -1.328, "structure_is_from": "the Materials Project"}, {"formula": "NaLuF4", "space_group": "P3", "share_of_atoms": 0.5, "formation_energy_eV_per_atom": -3.953, "structure_is_by_analogy": true}], "energy_above_that_mixture_meV_per_atom": 1}, "structure": {"cell": {"a": 5.436, "c": 10.759}, "sites": [["Na", "2a", 0, 0, 0], ["Ag", "4d", 0, 0.5, 0.25], ["Lu", "2b", 0, 0, 0.5], ["F", "16k", 0.1832, 0.2908, 0.6147]], "relaxed_in": "r²SCAN", "before_relaxation": {"source": "a calculated one, made by putting other elements into a structure from the Materials Project or the Crystallography Open Database and relaxing it with the learned potential PET-OMat", "space_group": "I422", "cell": {"a": 5.544, "c": 10.849}, "sites": [["Na", "2a", 0, 0, 0], ["Ag", "4d", 0, 0.5, 0.25], ["Lu", "2b", 0, 0, 0.5], ["F", "16k", 0.1758, 0.2903, 0.6128]]}}, "notes_on_the_results": {"notes": ["Through its 8 F, Na shares edges with 8 Ag and 4 Lu. Through its 8 F, Ag shares edges with 4 Na, 4 Ag and 4 Lu. Through its 8 F, Lu shares edges with 4 Na and 8 Ag.", "Without a U, the gap in r²SCAN of a compound with moments on an open d shell can be several times too narrow."]}, "run_times": {"relaxation_and_ground_state": ["r²SCAN single point, 9 runs: from 10 s (12 atoms, 75 k-points, light settings) to 50 s (12 atoms, 245 k-points, spin-polarised) on 4 vCPUs (Intel Xeon), summing to 4.5 min.", "r²SCAN single point, 4 runs (24 atoms, spin-polarised): from 8 s to 22 s (both of those: 64 k-points, light settings) on 16 vCPUs, summing to 51 s.", "r²SCAN relaxation (12 atoms, 147 k-points, spin-polarised, 7 steps): 12 s on 16 vCPUs (AMD EPYC).", "r²SCAN single point with band energies, 2 runs (24 atoms, 128 k-points, spin-polarised): 20 s (bands at 32 k-points) and 59 s (bands at 44 k-points) on 16 vCPUs.", "Together these used 56 vCPU-minutes."]}}